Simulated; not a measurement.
{"formula": "BaTiO3", "space_group": "Pm-3m", "property": "relaxed structure and ground state", "method": {"name": "rVV10", "program": "VASP 6.6.1", "in_general": "The crystal is relaxed with density functional theory in VASP, a plane-wave PAW code, using rVV10, a nonlocal van der Waals functional, with spin. DFT starts from a learned potential's guess (PET-MAD or PET-OMat) where that lies near the starting structure, and from the starting structure too where the guess goes far. A few collinear magnetic orders are tried wherever a moment survives, and the relaxation keeps the starting symmetry unless such an order lowers it. All this is at 0 K, for perfectly ordered crystals, without zero-point energy, spin–orbit coupling or a Hubbard U. VASP gives the energies, forces and stresses, and our own optimiser moves the atoms and the cell, with the stress corrected for the finite cutoff."}, "structure": {"cell": {"a": 4.034}, "sites": [["Ba", "1a", 0, 0, 0], ["Ti", "1b", 0.5, 0.5, 0.5], ["O", "3c", 0, 0.5, 0.5]], "relaxed_in": "rVV10", "starting_structure": "a calculated one from the Materials Project", "before_relaxation": {"space_group": "Pm-3m", "cell": {"a": 3.993}, "sites": [["Ba", "1a", 0, 0, 0], ["Ti", "1b", 0.5, 0.5, 0.5], ["O", "3c", 0, 0.5, 0.5]]}}, "values": {"volume_Å3_per_atom": 13.13, "density_g_per_cm3": 5.9, "formation_energy_eV_per_atom": -3.347, "band_gap_eV": 1.75, "least_direct_gap_eV": 1.87, "magnetic_order": "none"}, "measured": ["Measured at 298 K, in space group P4mm: a = 3.990 Å and c = 4.023 Å (Aimi et al., Journal of the Ceramic Society of Japan, 2020; COD 1559964). The relaxed volume is 2.5% larger. The relaxed crystal is more symmetric than the measured one: its cell's shape differs by strains of up to 0.6%, and its atoms are displaced by up to 0.11 Å."], "notes_on_the_results": {"notes": ["Relaxed BaTiO₃: space group Pm-3m, 5 atoms in the primitive cell, 13.13 Å³ per atom, 5.90 g/cm³", "Neighbours: Ba has 12 O at 2.85 Å [BaO₁₂ cuboctahedron]. Ti has 6 O at 2.02 Å [TiO₆ octahedron]. O has 2 Ti at 2.02 Å (180° apart) and 4 Ba at 2.85 Å. The shortest Ba–Ti distance is 3.49 Å.", "Formation energy: −3.347 eV per atom, from bcc Ba (space group Im-3m), hcp Ti (space group P6_3/mmc) and O₂ molecules.", "Magnetism: no moments survive from a start with parallel spins.", "Band gap (rVV10): 1.75 eV, indirect, from R to Γ. The least direct gap is 1.87 eV, at Γ."]}, "run_times": {"this_calculation": ["The learned potential PET-MAD, first guess at the structure, which DFT may not use (5 atoms): 10 s on 4 vCPUs (AMD EPYC).", "VASP, rVV10 single point, 2 runs (5 atoms): 19 s (5×5×5 k-mesh, spin-polarised, light settings) and 33 s (500 k-points) on 16 vCPUs (AMD EPYC).", "The learned potential PET-OMat, finite-difference Hessian to precondition DFT's relaxation (5 atoms): 13 s on 4 vCPUs (AMD EPYC).", "VASP, rVV10 relaxation (5 atoms, 5×5×5 k-mesh, 3 steps): 38 s on 16 vCPUs (AMD EPYC).", "VASP, rVV10 single point with band energies (5 atoms, 128 k-points, bands at 49 k-points): 36 s on 16 vCPUs (Intel Xeon).", "Together these used 35 vCPU-minutes."]}}